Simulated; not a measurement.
{"formula": "La3YO6", "space_group": "R-3", "property": "Seebeck coefficient against doping and temperature", "of": {"carriers": "electrons"}, "method": {"name": "Boltzmann equation at a constant relaxation time, on HSE06's bands with spin–orbit coupling, as our own script fitted them to its levels and r²SCAN's", "program": "The DFT code and BoltzTraP2 26.3.1"}, "notes": ["BoltzTraP2 interpolated the bands from 59 k-points that symmetry leaves distinct, and misses further points near the edges by about 5 meV.", "Each mass is that of one parabolic band with as many electrons and the same conductivity or Seebeck coefficient.", "The values without an axis are for grains of all orientations side by side.", "While one sign of carrier conducts, the coefficient depends on how the relaxation time changes with energy, and not on its length. The second set of values has scattering in proportion to the density of states, which in doped crystals missed measurements by more, nearly always falling short, and sometimes had the wrong sign.", "The highest power factor is sought among the dopings of 10¹⁷ to 10²¹ per cm³ that give the coefficient the carriers' own sign, and leave the Fermi level within 0.5 eV of the gap.", "Doping only moves the Fermi level in the static crystal's bands, which is crude at 10²¹ per cm³. Phonon drag and polarons are left out, and whether the crystal can be so doped or so heated isn't calculated.", "The remaining notes are on the crystal's structure and ground state.", "The gap in r²SCAN is typically 20 to 30% too narrow, by our tests."], "caution": "Some of these results are doubtful; see the notes after them.", "structure": {"cell": {"a": 10.145, "c": 11.787}, "sites": [["La", "18f", 0.0384, 0.2661, 0.2089], ["Y", "3a", 0, 0, 0], ["Y", "3b", 0, 0, 0.5], ["O", "18f", 0.0274, 0.1845, 0.8776], ["O", "18f", 0.0303, 0.2121, 0.4056]], "relaxed_in": "r²SCAN", "starting_structure": "a calculated one from the Alexandria database"}, "values": {"net_doping_per_cm3": [1e+18, 1e+19, 1e+20, 1e+21], "seebeck_coefficient_microvolt_per_K": {"300 K": [-410, -219, -73, null], "600 K": [-501, -305, -130, null], "900 K": [-554, -357, -171, -52]}, "seebeck_coefficient_with_scattering_by_density_of_states_microvolt_per_K": {"300 K": [-359, -174, -45, null], "600 K": [-450, -255, -90, null], "900 K": [-500, -304, -122, 36]}, "seebeck_coefficient_by_axis_microvolt_per_K": {"a": {"300 K": [-409, -218, -71, null], "600 K": [-500, -304, -129, null], "900 K": [-553, -356, -170, -54]}, "c": {"300 K": [-411, -219, -75, null], "600 K": [-503, -307, -132, null], "900 K": [-556, -359, -172, -49]}}, "conductivity_over_relaxation_time_1e18_per_ohm_m_s": {"300 K": [0.053, 0.52, 4.9, null], "600 K": [0.05, 0.5, 4.8, null], "900 K": [0.047, 0.47, 4.5, 25]}, "conductivity_over_relaxation_time_by_axis_1e18_per_ohm_m_s": {"a": {"300 K": [0.05, 0.5, 4.6, null], "600 K": [0.048, 0.48, 4.5, null], "900 K": [0.045, 0.45, 4.2, 23]}, "c": {"300 K": [0.057, 0.57, 5.4, null], "600 K": [0.055, 0.55, 5.3, null], "900 K": [0.053, 0.52, 5.0, 28]}}, "fermi_level_above_the_conduction_band_bottom_eV": {"300 K": [-0.06, 0.01, 0.14, null], "600 K": [-0.17, -0.05, 0.12, null], "900 K": [-0.31, -0.12, 0.09, 0.48]}, "conductivity_mass_in_electron_masses": {"300 K": [0.54, 0.54, 0.57, null], "600 K": [0.56, 0.56, 0.59, null], "900 K": [0.59, 0.6, 0.63, 1.1]}, "seebeck_mass_in_electron_masses": {"300 K": [0.52, 0.52, 0.54, null], "600 K": [0.53, 0.53, 0.54, null], "900 K": [0.53, 0.53, 0.53, 0.58]}, "highest_power_factor_over_relaxation_time_1e10_W_per_m_K2_s": {"300 K": 2.9, "600 K": 8.1, "900 K": 13}, "doping_at_that_power_factor_per_cm3": {"300 K": 3e+19, "600 K": 9e+19, "900 K": 1e+20}, "seebeck_coefficient_at_that_power_factor_microvolt_per_K": {"300 K": -137, "600 K": -135, "900 K": -152}, "gap_of_these_bands_eV": 5.37}, "ground_state": {"method": "r²SCAN", "program": "dft", "energy_above_hull_meV_per_atom": 4, "magnetic_order": "none"}, "notes_on_the_results": {"notes": ["The bands are r²SCAN's, corrected by a fit to HSE06's own levels at 36 k-points. Near the edges the fit misses a point that is left out of it by about 3 meV, on average.", "The bands have a gap of 5.37 eV, against a gap of 4.30 eV in r²SCAN with spin–orbit coupling. HSE06 places f bands only roughly, so these results would be unreliable if the narrow f bands of La lay near a band edge, which this calculation doesn't tell.", "Within 0.3 eV of their bottom, the conduction bands have minima at Γ (one valley).", "A null Seebeck coefficient at one doping is where the Fermi level would lie over 0.5 eV beyond the gap, which wasn't calculated.", "The remaining notes are on the crystal's structure and ground state.", "Learned potentials relaxed some other structures of this formula and put them higher, and DFT didn't calculate them, so one may still be lower."], "on_the_method": {"known_error": "In our only tests with gaps over 1 eV in r²SCAN, on three oxides and TiCoSb, whose gaps reach 2.2 eV, it fell short of all 14 measured coefficients, typically by a third."}}, "run_times": {"this_property": ["r²SCAN+SOC single point with band energies, 5 runs (20 atoms, 32 k-points): from 15 s (bands at 6 k-points) to 29 s (bands at 47 k-points) on 16 vCPUs (AMD EPYC), summing to 1.7 min.", "Gaussian-process model of a hybrid's correction to the bands, 3 runs: 2 s each on 4 vCPUs (AMD EPYC), summing to 6 s.", "HSE06+SOC single point with band energies, 5 runs (20 atoms, 3×3×3 k-mesh, bands at 6 k-points, light settings): 2.0 to 3.5 min each on 32 vCPUs, summing to 13 min.", "BoltzTraP2, band interpolation and Boltzmann transport (20 atoms, 23 bands, 59 irreducible k-points): 9 s on 4 vCPUs (AMD EPYC).", "BoltzTraP2, band interpolation and search for valleys (20 atoms, 23 bands, 59 irreducible k-points): 3 s on 4 vCPUs (AMD EPYC).", "Together these used 7.4 vCPU-hours."]}}